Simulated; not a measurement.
{"formula": "Mg6Ir2Au", "space_group": "P-3m1", "property": "Mössbauer parameters", "of": {"nucleus": "193Ir"}, "method": {"name": "r²SCAN", "program": "dft", "known_error": "These runs use's own PAW data, which differ from the ground state's."}, "notes": ["Spin–orbit coupling is left out, which can move the gradients at and beside Ir and Au. In our tests it moved some heavy elements' by next to nothing, and Bi's in Bi₂Se₃ by over half."], "values": {"sites": {"Ir": {"isomer_shift_mm_per_s": 0.48, "quadrupole_splitting_mm_per_s": -0.39, "Vzz_1e21_V_per_m2": -2.54, "asymmetry": 0, "Vzz_axis": "along c (towards a neighbouring Mg)"}}}, "structure": {"cell": {"a": 4.547, "c": 8.496}, "sites": [["Mg", "2c", 0, 0, 0.306], ["Mg", "2d", "1/3", "2/3", 0.0964], ["Mg", "2d", "1/3", "2/3", 0.4356], ["Ir", "2d", "1/3", "2/3", 0.7557], ["Au", "1a", 0, 0, 0]], "relaxed_in": "r²SCAN", "starting_structure": "a calculated one from the Alexandria database"}, "ground_state": {"method": "r²SCAN", "program": "dft", "energy_above_hull_meV_per_atom": 59, "magnetic_order": "none"}, "notes_on_the_results": {"notes": ["The parameters are for atoms at rest. Velocities are for the γ ray of 73 keV. The splitting has the sign of eQVzz, for the ground level's tabulated quadrupole moment Q of +751 mb (Stone, IAEA, INDC(NDS)-0833, 2021).", "At Ir, a coarser mesh of k-points changes the quadrupole splitting by 0.06 mm/s.", "By Löwdin's projections in the DFT code, Ir's d orbitals hold 8.76 electrons, and dxy + dx²−y² − (dxz + dyz)/2 − dz² is +0.04, with z along the axis of Vzz. These counts move charge from anions to cations, so they compare only between sites with like neighbours, and to about 0.03 electron. A positive imbalance makes Vzz more positive, but uneven p orbitals, which aren't counted, often outweigh it.", "The isomer shift is against Ir metal, from the density at the nucleus by a straight line that is fitted to the measured shifts of 7 sites. So few sites make the known error itself unsure, and five of them are complex ions, which we calculated in salts of our own choice."]}, "run_times": {"this_property": ["r²SCAN single point with electric field gradients (9 atoms, 3,087 k-points): 2.1 min on 4 vCPUs (Intel Xeon).", "r²SCAN single point with electric field gradients on a coarser k-mesh as a check (9 atoms, 1,536 k-points): 78 s on 4 vCPUs (Intel Xeon).", "r²SCAN single point (9 atoms, 726 k-points): 20 s on 4 vCPUs (AMD EPYC).", "Together these used 15 vCPU-minutes."]}}